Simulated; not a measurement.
{"formula": "K2CaUTe4", "space_group": "P2/m", "property": "magnetic ordering temperature, exchange couplings and magnons", "method": {"name": "r²SCAN+rVV10 fit to collinear orders' energies, with a classical Monte Carlo", "program": "The DFT code and UppASD 6.0.2", "known_error": "Our tests had too few crystals with such spins to give its error."}, "notes": ["The couplings are from the energies of collinear orders, with the relaxed crystal held. 16 runs were made, in cells of up to 32 atoms. The k-meshes have 18 to 48 points.", "The Curie–Weiss temperature is much rougher than an ordering temperature, and can have the wrong sign where couplings compete.", "With the same couplings, quantum spins S would have mean-field and Curie–Weiss temperatures (S + 1)/S times as large as these classical ones.", "The remaining notes are on the crystal's structure and ground state.", "A partly filled 5f shell has several states in r²SCAN, and a calculation can end in one that is up to 0.1 eV per atom above the lowest, with another gap and another ranking of the magnetic orders.", "The ground state's moments on uranium are the spins alone, without the orbital moments that spin–orbit coupling brings. The real moments on uranium, and their order, may be quite different, or they may vanish.", "With moments on an open 5f shell, the gap in r²SCAN+rVV10 was typically one to two thirds of HSE06's in our tests, both without spin–orbit coupling, which may narrow them.", "r²SCAN+rVV10 can choose the wrong magnetic order, or give one to a crystal that really has none."], "caution": "Some of these results are doubtful; see the notes after them.", "values": {"neel_temperature_K": null}, "structure": {"cell": {"a": 7.811, "b": 4.585, "c": 8.465, "beta": 107.98}, "sites": [["K", "1a", 0, 0, 0], ["K", "1e", 0.5, 0.5, 0], ["Ca", "1f", 0, 0.5, 0.5], ["U", "1g", 0.5, 0, 0.5], ["Te", "2m", 0.2503, 0, 0.7122], ["Te", "2n", 0.2696, 0.5, 0.2869]], "relaxed_in": "r²SCAN+rVV10", "starting_structure": "a calculated one from the Alexandria database"}, "ground_state": {"method": "r²SCAN+rVV10", "program": "dft", "energy_above_hull_meV_per_atom": 0, "magnetic_order": "antiferromagnetic"}, "notes_on_the_results": {"notes": ["The fit is too poor for any of the figures below to be given as a value. Such a misfit comes from couplings of more than two spins, from orbitals that are filled differently in different orders, or from longer couplings than could be fitted.", "They are fitted to E = −Σ J e·e over pairs of unit vectors, so a positive J favours parallel spins. There are 5 couplings, out to 9.2 Å, which take in those of longer bonds. Of the couplings, 4 are too small to tell from none, and taken as none. The fit misses the energies by 6.0 meV per spin, where those energies span 16 meV per spin. The spins are U 2.0 μB, by the orders' net moments. Spin–orbit coupling is left out, and the functional describes the f moments of U badly, so what follows may be far from the truth.", "The chief couplings in meV, each with the first atom's number of such neighbours and how their spins lie: U–U −2.26 (2 at 8.46 Å, opposed).", "All of one atom's couplings add up to: U +4.51 meV. In such a sum each counts as positive where it favours this order. In the model, parallel spins lie 4.5 meV per spin above this order, with the structure held.", "In the model this order is stable against every small turn, so no spiral, canting or other order lies lower.", "In a classical Monte Carlo (UppASD) it orders at 0.55 K, against 17 K in mean field. Its couplings of over a twentieth of the strongest join the spins only into chains. The Monte Carlo's figure then rests on what little holds the order together, and on the shape of the sample that was simulated, so it isn't given as a value. Whether and where the real crystal orders would also depend on quantum fluctuations and on the anisotropy, which is left out. The Curie–Weiss temperature is −17 K for these classical spins.", "Magnons, by UppASD's linear spin-wave theory without anisotropy: their band is 4.5 meV wide, and long waves travel at 5.8 km/s in the fastest direction. The long waves' speed in the slowest direction couldn't be settled. But the long waves depend too much on distant couplings for that to be given as a value."]}, "run_times": {"this_property": ["r²SCAN+rVV10 single point, 16 runs (spin-polarised): from 9 s (16 atoms, 48 k-points) to 81 s (32 atoms, 24 k-points) on 16 vCPUs, summing to 7.5 min.", "UppASD, classical Heisenberg Monte Carlo temperature scan with the model's ground state and spin waves (2 spins and 2 couplings per cell, supercells of some thousands of spins): 28 s on 16 vCPUs (AMD EPYC).", "Together these used 2.1 vCPU-hours."]}}